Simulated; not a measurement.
{"formula": "SrSbAs", "space_group": "Cmm2", "property": "optical response and colour of a metal", "method": {"name": "r²SCAN+rVV10", "program": "dft", "known_error": "In our tests on 21 metals, its reflectance near 633 nm missed the measured one by 4 percentage points in the median, but by 19 to 28 in copper, TiN and AuAl₂, and in an earlier test by 38 in VN."}, "notes": ["The spectrum is that of independent particles, without local fields or spin–orbit coupling. The free electrons' damping isn't calculated, but taken as 0.1 eV. The transitions between bands are smeared by 0.1 eV, and their lifetimes, which would smooth peaks and dips, are left out.", "The lowest plasmon is taken as the first energy at which ε₁ rises through zero with an ε₂ under 2, or under 5 if that zero is sharp. The strongest peak of energy loss can lie far higher. Over 8 eV ε₁ often grazes zero, so the plasmon can be many eV wide, and another zero could have counted. Its energy hasn't been tested against measurement."], "caution": "The crystal's structure or ground state is in some doubt; see the notes after the results.", "values": {"unscreened_plasma_energy_of_free_electrons_eV": 3.41, "least_unscreened_plasma_energy_over_polarisations_eV": 1.19, "polarisation_of_plasmon_and_onset": "along a", "lowest_plasmon_eV": 13.25, "interband_onset_eV": null, "reflectance_percent": {"450 nm": 41, "550 nm": 53, "633 nm": 55, "650 nm": 55}, "permittivity_at_633_nm": {"ε1": -5.8, "ε2": 12}, "interband_ε2": {"0.5 eV": 27, "0.75 eV": 25, "1 eV": 23, "1.25 eV": 33, "1.5 eV": 21, "2 eV": 11, "3 eV": 6.6, "5 eV": 8.0}, "plasmonic_quality_−ε1/ε2_at_633_nm": 0.49, "colour_CIELAB": {"L*": 78, "a*": -3, "b*": 11, "C*": 12}, "sunlight_absorbed_by_an_opaque_piece_percent": 49, "daylight_through_a_10_nm_film_percent": 39, "width_of_hyperbolic_range_eV": 0.24, "absorption_of_a_small_sphere_in_water_um2_per_um3": {"400 to 700 nm": 20, "700 to 1350 nm": 3.3}, "mean_interband_ε2_from_800_to_2500_nm": 26}, "structure": {"cell": {"a": 4.29, "b": 18.147, "c": 4.433}, "sites": [["Sr", "4e", 0, 0.1504, 0], ["Sb", "2a", 0, 0, 0.4959], ["Sb", "2b", 0, 0.5, 0.0546], ["As", "4e", 0, 0.2871, 0.4996]], "relaxed_in": "r²SCAN+rVV10", "starting_structure": "a calculated one from the Alexandria database"}, "ground_state": {"method": "r²SCAN+rVV10", "program": "dft", "energy_above_hull_meV_per_atom": 6, "magnetic_order": "none"}, "notes_on_the_results": {"notes": ["A reflectance is a flat surface's at normal incidence, and the colour is that of its mirror reflection in daylight. They and ε are means over polarisations. The film is free-standing, and the sunlight is AM1.5G. The sphere is far smaller than the wavelength, and a value for a range is a mean over photon energy.", "The crystal is so anisotropic that the film is calculated from the whole tensor of ε, and not from its mean. The film's value is the daylight that passes through flat grains which are much wider than the wavelength, averaged over all their orientations, for unpolarised light that falls face on. A single crystal 10 nm thick would pass 26 to 52%, depending on its orientation. A film whose grains are far smaller than its thickness would pass 39%, by Bruggeman's effective medium. We haven't tested either model of the grains against a measured film, and grains of a size between them can give a value outside both.", "The free electrons' plasma energy is 3.41 eV (4.9 along a, 1.2 along b and 3.0 along c). The plasmon is given for light polarised along a, where the crystal conducts best. With the transitions between bands, the lowest plasmon lies at 13.25 eV, where that polarisation's ε₁ rises through zero and ε₂, with the free electrons' part, is 0.27.", "Up to 8 eV, the mean ε₂ of the transitions between bands has local peaks of 34 at 1.3 eV and 9.0 at 4.5 eV. For light polarised along a, the ε₂ of the transitions between bands is already over 1 at 0.3 eV, the lowest energy that is looked at, so no onset is given. A clear window, in which it stays under 1 just above the plasmon, is looked for only where the plasmon lies under 5 eV.", "At 633 nm, by axis, ε is −14 + 17i along a, 8.4 + 2.8i along b and −12 + 16i along c. Depending on the polarisation, it reflects 71% along a, 25% along b and 68% along c, a contrast of 45 points by the unrounded values.", "Between 0.5 and 5 eV, a small sphere of it in water absorbs with its most prominent peak at 2.71 eV, where its cross-section for each volume is 34 μm² per μm³ and ε is −2.7 + 4.2i for the polarisation that absorbs most. By 5 eV that cross-section has risen further, to 54. The sphere's plasmon needs ε₁ near −3.5 and a small ε₂.", "From 2.26 eV to 2.50 eV the crystal is hyperbolic: ε₁ is negative for one polarisation and positive for another, and in both larger in size than ε₂. The loss matters least at 2.36 eV, where ε is −8.9 + 10i along a, 9.1 + 2.4i along b and −7.6 + 6.9i along c. Its lower end is set by the negative ε₁, and just beyond it ε is −9.1 + 9.1i along c. Its upper end is set by the negative ε₁, and just beyond it ε is −5.2 + 5.3i along c.", "The remaining notes are on the crystal's structure and ground state.", "The crystal lies 6 meV per atom above another structure of this formula, one from Alexandria in space group P2_1/m."]}, "run_times": {"this_property": ["r²SCAN+rVV10 single point with independent-particle optics (6 atoms, 360 k-points, 180-point k-mesh for the optics, 99 bands, k·p interpolation between the k-points): 3.0 min on 4 vCPUs (Intel Xeon)."]}}